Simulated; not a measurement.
{"formula": "BaSe", "space_group": "Fm-3m", "property": "Seebeck coefficient against doping and temperature", "of": {"carriers": "holes"}, "method": {"name": "Boltzmann equation at a constant relaxation time, on r²SCAN's bands with spin–orbit coupling and without rVV10", "program": "The DFT code and BoltzTraP2 26.3.1"}, "notes": ["BoltzTraP2 interpolated the bands from 107 k-points that symmetry leaves distinct, and misses further points near the edges by about 1 meV.", "Each mass is that of one parabolic band with as many holes and the same conductivity or Seebeck coefficient.", "While one sign of carrier conducts, the coefficient depends on how the relaxation time changes with energy, and not on its length. The second set of values has scattering in proportion to the density of states, which in doped crystals missed measurements by more, nearly always falling short, and sometimes had the wrong sign.", "Doping only moves the Fermi level in the static crystal's bands, which is crude at 10²¹ per cm³. Phonon drag and polarons are left out, and whether the crystal can be so doped or so heated isn't calculated.", "The remaining notes are on the crystal's structure and ground state.", "The gap in r²SCAN+rVV10 is typically 20 to 30% too narrow, by our tests."], "caution": "Some of these results are doubtful; see the notes after them.", "values": {"net_doping_per_cm3": [1e+18, 1e+19, 1e+20, 1e+21], "seebeck_coefficient_microvolt_per_K": {"300 K": [536, 340, 163, 86], "600 K": [669, 472, 284, 142], "900 K": [751, 553, 359, 188]}, "seebeck_coefficient_with_scattering_by_density_of_states_microvolt_per_K": {"300 K": [470, 276, 102, 12], "600 K": [570, 372, 183, 51], "900 K": [640, 442, 249, 91]}, "conductivity_over_relaxation_time_1e18_per_ohm_m_s": {"300 K": [0.037, 0.37, 3.5, 28], "600 K": [0.032, 0.31, 3.1, 27], "900 K": [0.027, 0.27, 2.7, 24]}, "fermi_level_below_the_valence_band_top_eV": {"300 K": [-0.09, -0.03, 0.04, 0.19], "600 K": [-0.26, -0.14, -0.01, 0.16], "900 K": [-0.46, -0.28, -0.09, 0.12]}, "conductivity_mass_in_electron_masses": {"300 K": [0.76, 0.77, 0.81, 1.0], "600 K": [0.89, 0.9, 0.92, 1.1], "900 K": [1.0, 1.0, 1.1, 1.2]}, "seebeck_mass_in_electron_masses": {"300 K": [1.4, 1.4, 1.5, 3.0], "600 K": [1.9, 2.0, 2.1, 2.8], "900 K": [2.5, 2.5, 2.5, 2.9]}, "highest_power_factor_over_relaxation_time_1e10_W_per_m_K2_s": {"300 K": 21, "600 K": 54, "900 K": 86}, "doping_at_that_power_factor_per_cm3": {"300 K": 1e+21, "600 K": 1e+21, "900 K": 1e+21}, "seebeck_coefficient_at_that_power_factor_microvolt_per_K": {"300 K": 86, "600 K": 142, "900 K": 188}, "with_a_coefficient_of_at_least_100_microvolt_per_K": {"highest_power_factor_over_relaxation_time_1e10_W_per_m_K2_s": {"300 K": 13}, "doping_at_that_power_factor_per_cm3": {"300 K": 4e+20}, "seebeck_coefficient_at_that_power_factor_microvolt_per_K": {"300 K": 101}}, "gap_of_these_bands_eV": 2.23}, "structure": {"cell": {"a": 6.609}, "sites": [["Ba", "4a", 0, 0, 0], ["Se", "4b", 0.5, 0.5, 0.5]], "relaxed_in": "r²SCAN+rVV10", "starting_structure": "a measured one from the Crystallography Open Database"}, "ground_state": {"method": "r²SCAN+rVV10", "program": "dft", "energy_above_hull_meV_per_atom": 0, "magnetic_order": "none"}, "notes_on_the_results": {"notes": ["The bands have a gap of 2.23 eV, against a gap of 2.36 eV without spin–orbit coupling.", "Within 0.3 eV of their top, the valence bands have maxima at Γ (one valley, shared by 2 bands) and at X (3 valleys, 0.17 eV lower). Valleys with a barrier of under 15 meV between them count as one.", "The highest power factor is sought among the dopings of 10¹⁷ to 10²¹ per cm³ that give the coefficient the carriers' own sign, and leave the Fermi level within 0.5 eV of the gap. At 300, 600 and 900 K it is still rising at one of those limits. At 300 K its coefficient is under 100 μV/K in size, so the carriers' own conduction of heat would leave a poor thermoelectric."], "on_the_method": {"known_error": "In our only tests with gaps over 1 eV in r²SCAN, on three oxides and TiCoSb, whose gaps reach 2.2 eV, it fell short of all 14 measured coefficients, typically by a third."}}, "run_times": {"this_property": ["r²SCAN single point, 2 runs (2 atoms): 5 s (5×5×5 k-mesh) and 5 s (8×8×8 k-mesh) on 4 vCPUs (AMD EPYC).", "r²SCAN single point with band energies, 3 runs (2 atoms, 5×5×5 k-mesh): from 4 s (bands at 11 k-points) to 6 s (bands at 47 k-points) on 4 vCPUs (AMD EPYC), summing to 15 s.", "r²SCAN+SOC single point with band energies, 3 runs (2 atoms, 5×5×5 k-mesh): from 6 s (bands at 29 k-points) to 11 s (bands at 57 k-points) on 4 vCPUs (AMD EPYC), summing to 25 s.", "BoltzTraP2, band interpolation and Boltzmann transport (2 atoms, 4 bands, 107 irreducible k-points): 8 s on 4 vCPUs (AMD EPYC).", "BoltzTraP2, band interpolation and search for valleys (2 atoms, 4 bands, 107 irreducible k-points): 3 s on 4 vCPUs (AMD EPYC).", "Together these used 4.1 vCPU-minutes."]}}